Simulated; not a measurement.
{"series": "Capture at the (+2/+1) level of interstitial Ru, in several hosts", "what_changes": "the host", "about": "These values are gathered from the members' own records, and the series may have further members that aren't given here. A pair of members is compared in the methods that have both. The methods disagree on it if two put it in opposite orders, each by more than any stated margin, and it's otherwise too close to tell if one is within that margin. Signs are counted likewise. A percentage is null where the mean size is within the margin. Agreement between methods doesn't show that they're right.", "quantities": [{"quantity": "the level above the valence band, in eV", "methods_and_checks": ["DFT, in supercells of 120 to 224 sites, with the screened hybrid HSE06, r²SCAN with 1/ε∞ of exact exchange (DD-r²SCAN), the middle-range hybrid HISS and plain r²SCAN. Each has its own band edges and its own curves, along the line between the two charges' minima. A small v is a vacancy. HSE06's levels passed their lab check, missing 55 measured ones, mostly in Si, Ge and GaN, by 0.13 eV on average (10% of the gap), while HISS's and r²SCAN's failed it. HSE06's differences within a host missed by 0.14 eV, nearly their own mean size, its only three in oxides were about 0.4 eV too shallow, and no gate oxide or silicon nitride was checked."], "members": [{"member": "Ru_i in zinc-blende GaAs", "HSE06": 0.24, "DD-r²SCAN": 0.22, "HISS": 0.24, "r²SCAN": 0.11}, {"member": "Ru_i in 4H-SiC", "note": "Its own record has further notes.", "HSE06": 2.1, "DD-r²SCAN": 2.2, "HISS": 2.4, "r²SCAN": 1.68}, {"member": "Ru_i in wurtzite GaN", "note": "+1 is never the stable charge.", "HSE06": 2.62, "DD-r²SCAN": 2.77, "HISS": 2.97, "r²SCAN": 2.04}, {"member": "Ru_i in monoclinic HfO₂", "note": "Its own record has further notes.", "HSE06": 2.71, "DD-r²SCAN": 3.2, "HISS": 3.33, "r²SCAN": 1.99}, {"member": "Ru_i in α-Al₂O₃", "HSE06": 5.38, "DD-r²SCAN": 6.4, "HISS": 6.07, "r²SCAN": 4.58}], "agreement": {"margin": 0.03, "all methods": {"on_each_member's_sign": {"agree": 5, "disagree": 0}, "on_each_pair's_order": {"agree": 9, "disagree": 1}}, "DD-r²SCAN against HSE06": {"on_each_member's_sign": {"agree": 5, "disagree": 0}, "on_each_pair's_order": {"agree": 10, "disagree": 0}, "mean_difference": 0.348, "mean_absolute_difference_as_percent_of_the_mean_size": 13.6, "mean_absolute_difference_in_changes_between_members_as_percent_of_their_mean_size": 22.7}, "HISS against HSE06": {"on_each_member's_sign": {"agree": 5, "disagree": 0}, "on_each_pair's_order": {"agree": 10, "disagree": 0}, "mean_difference": 0.392, "mean_absolute_difference_as_percent_of_the_mean_size": 15.0, "mean_absolute_difference_in_changes_between_members_as_percent_of_their_mean_size": 15.6}, "r²SCAN against HSE06": {"on_each_member's_sign": {"agree": 5, "disagree": 0}, "on_each_pair's_order": {"agree": 9, "disagree": 1}, "mean_absolute_difference_as_percent_of_the_mean_size": 20.3, "mean_absolute_difference_in_changes_between_members_as_percent_of_their_mean_size": 15.1}}}, {"quantity": "the mean of the two charges' relaxation energies, in eV", "methods_and_checks": ["DFT, in supercells of 120 to 224 sites, with the screened hybrid HSE06, r²SCAN with 1/ε∞ of exact exchange (DD-r²SCAN), the middle-range hybrid HISS and plain r²SCAN. Each has its own band edges and its own curves, along the line between the two charges' minima. A small v is a vacancy. These missed their lab check: 20 in HSE06, mostly in GaN, were too large by 0.17 eV on average (53% of their mean), as an offset and not a factor, though changes within a host were good to 28%."], "members": [{"member": "Ru_i in zinc-blende GaAs"}, {"member": "Ru_i in 4H-SiC", "note": "Its own record has further notes.", "HSE06": 0.35, "DD-r²SCAN": 0.38, "HISS": 0.44, "r²SCAN": 0.3}, {"member": "Ru_i in wurtzite GaN", "note": "+1 is never the stable charge. HSE06's and r²SCAN's rest on an extended curve.", "HSE06": 0.92, "DD-r²SCAN": 0.92, "r²SCAN": 0.84}, {"member": "Ru_i in monoclinic HfO₂", "note": "Its own record has further notes.", "HSE06": 0.87, "DD-r²SCAN": 0.9, "HISS": 0.93, "r²SCAN": 0.81}, {"member": "Ru_i in α-Al₂O₃", "HSE06": 1.74, "DD-r²SCAN": 1.82, "HISS": 1.82, "r²SCAN": 1.68}]}, {"quantity": "the classical barrier to capturing an electron, in eV, where the level is in the gap and the curves give one under 2.5", "methods_and_checks": ["DFT, in supercells of 120 to 224 sites, with the screened hybrid HSE06, r²SCAN with 1/ε∞ of exact exchange (DD-r²SCAN), the middle-range hybrid HISS and plain r²SCAN. Each has its own band edges and its own curves, along the line between the two charges' minima. A small v is a vacancy. These missed their lab check: half of 16 in HSE06 were 0.12 to 2.3 eV where the measured activation energy is under 0.09, so a high one doesn't show that the real capture is slow."], "members": [{"member": "Ru_i in zinc-blende GaAs", "note": "HSE06's, DD-r²SCAN's and r²SCAN's rest on an extended curve."}, {"member": "Ru_i in 4H-SiC", "note": "Its own record has further notes. HSE06's, DD-r²SCAN's, HISS's and r²SCAN's rest on an extended curve."}, {"member": "Ru_i in wurtzite GaN", "note": "+1 is never the stable charge. HSE06's, DD-r²SCAN's, HISS's and r²SCAN's rest on an extended curve.", "HSE06": 0.03, "DD-r²SCAN": 0.0, "HISS": 0.01, "r²SCAN": 0.07}, {"member": "Ru_i in monoclinic HfO₂", "note": "Its own record has further notes."}, {"member": "Ru_i in α-Al₂O₃", "note": "HSE06's, DD-r²SCAN's, HISS's and r²SCAN's rest on an extended curve."}]}, {"quantity": "the classical barrier to capturing a hole, in eV, where the level is in the gap and the curves give one under 2.5", "methods_and_checks": ["DFT, in supercells of 120 to 224 sites, with the screened hybrid HSE06, r²SCAN with 1/ε∞ of exact exchange (DD-r²SCAN), the middle-range hybrid HISS and plain r²SCAN. Each has its own band edges and its own curves, along the line between the two charges' minima. A small v is a vacancy. These missed their lab check: half of 16 in HSE06 were 0.12 to 2.3 eV where the measured activation energy is under 0.09, so a high one doesn't show that the real capture is slow."], "members": [{"member": "Ru_i in zinc-blende GaAs", "HSE06": 0.0, "DD-r²SCAN": 0.0, "HISS": 0.0, "r²SCAN": 0.0}, {"member": "Ru_i in 4H-SiC", "note": "Its own record has further notes."}, {"member": "Ru_i in wurtzite GaN", "note": "+1 is never the stable charge."}, {"member": "Ru_i in monoclinic HfO₂", "note": "Its own record has further notes."}, {"member": "Ru_i in α-Al₂O₃"}]}]}